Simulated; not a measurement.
{"film": "amorphous Hf₂Si₂O₅N₂", "guest": "Co", "charge": "0", "method": "Plane-wave PAW DFT in our DFT code, at Γ, in fixed periodic cells with one added atom of the guest. Many starts were proposed by a learned potential, and r²SCAN found every structure here, with a cutoff of 330 eV, coarse grids and a held total spin. Energies are single points at those structures, with a free spin and the program's search for lower electronic states, in r²SCAN, r²SCAN+rVV10 and PBEsol at 570 eV, and in HSE06 and DD-PBE0 at 510 eV. (The cutoffs are smooth, and the program's warnings quote their upper ends, 10% higher.) Another method may prefer another site, spin or path than r²SCAN's. DD-PBE0 is PBE0 with 1/ε∞ of exact exchange, here 0.27. A full shell with a wide gap was tested for a magnetic state only in r²SCAN. There is no spin–orbit coupling, and no thermal or zero-point term. A cell's highest filled and lowest empty Kohn–Sham levels are given where they lie at the guest, shifted for its images, which can put them outside the gap.", "cells": "The film is modelled by 6 periodic cells, with no surface, which were chosen from 12 for a low energy, a wide gap and few dangling bonds. First the learned potential PET-MAD-S 1.6 quenched them from the melt at a median rate of about 70 K/ps, with springs to keep hot anions from pairing. r²SCAN, in an earlier build of our DFT code, then aged each by keeping whichever of over 100 local disturbances lowered it, and r²SCAN+rVV10 relaxed it to zero stress. This record uses 2 of them.", "check_against_measurements": "This film and charge haven't been checked. In the method's main check, which it missed, singly charged ions' barriers in SiO₂ and As₂Se₃ were about a quarter too low. Six looser comparisons were from 56% too low to 31% too high, and four disputed or doubtful measurements were missed by factors of 2 to 9.", "known_errors": "Cells' barriers scatter by a median 21% of their mean. A missed chain leaves a barrier too high, and a missed site too low. Searched twice as hard from another seed, 11 barriers under 2.8 eV moved by a mean of 7% (37% at worst). Higher ones are usually too high: 11 moved by a mean of 12% (39% at worst), mostly downwards. The RPA, at r²SCAN's structures, differed from 113 full shells' barriers by a mean of 4%, and VASP's r²SCAN from 14 barriers by 1%. In cells four times as large, 9 barriers at charge +1 moved by a mean of 1.4%, and 3 other saddles weren't found again. Real films have rarer and deeper traps, and other defects, than a few small cells do.", "film_alone": {"atoms_in_a_cell": {"Hf": 20, "N": 20, "O": 50, "Si": 20}, "density_g_per_cm3": 6.31, "r²SCAN_permittivity_at_Γ_as_a_median_of_three_cells": {"static": 11.9, "optical": 3.76}, "gap_at_Γ_eV": {"r²SCAN": 3.48, "r²SCAN+rVV10": 3.44, "PBEsol": 3.03, "HSE06": 4.38, "DD-PBE0": 5.3}}, "definitions": "A cell's barrier is the highest top on the lowest chain of hops found that takes the guest from its lowest site to a site at least 10 Å away, and counts from the lowest site. The search, in r²SCAN, pulled the guest from the low sites in many directions, ran elastic bands between some of them, converged the saddles that mattered, and relaxed to both sides of each. The other methods were run only at the first site and r²SCAN's one or two highest tops, so they can miss their own highest. It's that atom's own barrier, with no field and no other defect. The charge is the whole cell's, and the barrier has no correction for its images. The film's strain energy is that of its atoms as they stand, with the guest taken away, over the untouched film. Its lasting change compares the last site with the first, each emptied and relaxed. Two of the film's atoms count as bonded up to 0.33 Å over their covalent radii's sum, unless both are Si, Ge, B or P and they share two or more N, O or C neighbours. A bond is listed as broken or made only if their distance also changes by over 0.5 Å, and a metal's contacts with metals, Si or Ge aren't listed.", "this_charge's_mean_energy_over_the_stablest_at_mid-gap_eV": {"r²SCAN": 0.54, "HSE06": 1.43}, "mean_barrier_eV": {"r²SCAN": 1.83, "r²SCAN+rVV10": 1.82, "PBEsol": 2.17, "HSE06": 1.88, "DD-PBE0": 1.9}, "methods_spread_percent_of_r²SCAN's": 19, "methods_agree_on_the_cells'_order": false, "rates": {"about": "log₁₀ of the rate a second of such a move, from each method's mean barrier, with an assumed prefactor of 10¹³ a second, no field, and the film and the charge unchanged. An error of 0.2 eV is 1.5 powers of ten at 400 °C.", "100 °C": {"r²SCAN": -11.7, "r²SCAN+rVV10": -11.6, "PBEsol": -16.3, "HSE06": -12.4, "DD-PBE0": -12.7, "r²SCAN's_slowest_and_fastest_cells": [-11.7, -11.6]}, "400 °C": {"r²SCAN": -0.7, "r²SCAN+rVV10": -0.6, "PBEsol": -3.2, "HSE06": -1.1, "DD-PBE0": -1.2, "r²SCAN's_slowest_and_fastest_cells": [-0.7, -0.6]}}, "by_cell": {"cell 1": {"search": "14 paths that a learned potential proposed, 238 pulls (10 of them drawing together atoms of the film that had lost a bond) and 9 bands met 113 sites and 45 converged saddles, in 8,254 force calls, of which the last 3,669 gained little or nothing.", "barrier_eV": {"r²SCAN": 1.82, "r²SCAN+rVV10": 1.8, "PBEsol": 1.69, "HSE06": 1.99, "DD-PBE0": 2.01}, "r²SCAN": {"lowest_site": {"film's_bonds_changed": {"broken": {"Si–N": 1}}, "neighbours_Å": "N 1.93, N 1.99, O 2.06, Si 2.13", "guest's_Bader_charge_e": 0.29, "cell's_moment_μB": 1.0, "guest's_Hirshfeld_moment_μB": 1.02, "highest_filled_level": {"over_the_film's_valence_edge_eV": 1.75, "share_on_the_guest": 0.76}, "film's_strain_energy_eV": 2.76, "atoms_within_3.6_Å_of_the_guest_xyz": "N -1.14 -1.11 -1.09; N 1.45 1.12 0.77; O -1.81 0.93 0.35; Si 0.28 0.84 -1.94; O -0.71 -1.12 2.15; Hf -2.38 -1.01 0.82; O 1.98 0.38 -2.11; Si 0.72 2.16 1.86; O 0.69 2.44 -1.71; Si -0.84 -2.77 -1.00; Hf 2.68 -0.39 1.53; O -0.33 1.41 2.89; O 0.65 -3.19 -0.40; N -0.77 0.47 -3.26; O -0.35 3.22 1.14; Si -1.19 -0.01 3.24; O 2.82 -1.97 -0.81"}, "highest_top": {"distance_from_the_lowest_site_Å": 6.3, "film's_bonds_changed_since_then": {"broken": {"Hf–N": 2, "Hf–O": 1}, "made": {"Hf–O": 3, "Hf–N": 1, "Si–N": 1}}, "neighbours_Å": "N 1.80, O 1.91, Hf 2.39, Hf 2.79, Hf 2.86", "guest's_Bader_charge_e": 0.26, "cell's_moment_μB": 1.0, "guest's_Hirshfeld_moment_μB": 1.11, "highest_filled_level": {"over_the_film's_valence_edge_eV": 1.61, "share_on_the_guest": 0.64}, "lowest_empty_level": {"over_the_film's_valence_edge_eV": 2.94, "share_on_the_guest": 0.68}, "film's_strain_energy_eV": 2.62, "atoms_within_3.6_Å_of_the_guest_xyz": "N 0.77 -1.59 -0.38; O -0.24 1.83 0.48; Hf 0.39 0.86 2.20; Si 1.22 -1.22 -1.99; O -2.30 0.08 -1.32; O -1.26 -0.46 2.38; N 1.74 0.40 -2.11; Hf 2.24 1.63 -0.35; Hf -1.97 1.99 -0.58; Hf -2.59 -1.08 0.56; O 2.34 0.75 1.66; N -0.87 2.09 -2.34; O -1.49 -2.74 1.18; N -0.16 -1.45 -3.00; Hf 0.22 -3.39 0.19; N -3.07 0.97 1.27; Hf -1.38 0.24 -3.21"}, "hops": [{"top_eV": 1.23, "neighbours_at_the_top_Å": "O 1.82, N 2.01, O 2.15, Si 2.17, Si 2.39, N 2.44", "next_site_eV": 0.32, "neighbours_there_Å": "O 1.85, O 1.92, Si 2.12, N 2.21, O 2.23", "guest_moves_Å": 1.8, "film's_largest_move_Å": 0.8, "lesser_sites_passed": 1}, {"top_eV": 1.62, "neighbours_at_the_top_Å": "O 1.88, O 1.94, O 2.19", "next_site_eV": 0.5, "neighbours_there_Å": "O 1.90, O 2.05, N 2.06, O 2.17, Hf 2.52, Hf 2.64", "guest_moves_Å": 3.1, "film's_largest_move_Å": 0.8, "lesser_sites_passed": 5}, {"top_eV": 1.02, "neighbours_at_the_top_Å": "N 1.87, O 1.95, O 2.10, Hf 2.55", "next_site_eV": 0.62, "neighbours_there_Å": "O 2.00, N 2.06, O 2.09, O 2.17, Hf 2.50", "guest_moves_Å": 2.0, "film's_largest_move_Å": 1.8, "lesser_sites_passed": 2}, {"top_eV": 1.21, "neighbours_at_the_top_Å": "O 1.90, N 1.92, O 2.29, Hf 2.66", "next_site_eV": 0.59, "neighbours_there_Å": "N 1.83, O 2.02, O 2.03, Hf 2.64", "guest_moves_Å": 1.4, "film's_largest_move_Å": 1.1}, {"top_eV": 1.82, "neighbours_at_the_top_Å": "N 1.80, O 1.91, Hf 2.39, Hf 2.79, Hf 2.86", "next_site_eV": 0.92, "neighbours_there_Å": "O 1.92, N 1.98, N 2.12, N 2.39, Hf 2.45", "guest_moves_Å": 2.1, "film's_largest_move_Å": 2.5, "lesser_sites_passed": 1}, {"top_eV": 1.81, "neighbours_at_the_top_Å": "O 1.92, N 2.15, O 2.33, N 2.45, Hf 2.55, Hf 2.59", "next_site_eV": 1.17, "neighbours_there_Å": "O 1.88, N 1.94, Hf 2.35", "guest_moves_Å": 3.0, "film's_largest_move_Å": 1.3, "lesser_sites_passed": 4}], "film's_bonds_changed_at_the_end": {"made": {"Hf–N": 1, "Hf–O": 1, "Si–N": 1}}, "lasting_change_in_the_film_eV": 0.0}}, "cell 2": {"search": "228 pulls and 14 bands met 89 sites and 16 converged saddles, in 6,801 force calls, of which the last 3,790 gained little or nothing.", "barrier_eV": {"r²SCAN": 1.83, "r²SCAN+rVV10": 1.84, "PBEsol": 2.65, "HSE06": 1.78, "DD-PBE0": 1.8}, "r²SCAN": {"lowest_site": {"film's_bonds_changed": {"broken": {"Hf–O": 1}}, "neighbours_Å": "N 1.93, N 2.05, O 2.09, Hf 2.54, Hf 2.60", "guest's_Bader_charge_e": 0.21, "cell's_moment_μB": 1.0, "guest's_Hirshfeld_moment_μB": 1.39, "highest_filled_level": {"over_the_film's_valence_edge_eV": 0.97, "share_on_the_guest": 0.68}, "lowest_empty_level": {"over_the_film's_valence_edge_eV": 2.53, "share_on_the_guest": 0.28}, "film's_strain_energy_eV": 1.07, "atoms_within_3.6_Å_of_the_guest_xyz": "N 1.58 -0.95 -0.55; N -1.17 0.78 -1.50; O -1.53 -0.95 1.06; Hf 0.17 2.33 -0.99; Hf 0.11 -0.68 -2.51; O -1.11 -2.01 -1.60; Hf 2.63 0.74 0.70; Si 1.82 -2.03 0.81; O 0.30 -2.77 1.05; Hf -2.72 -0.82 -0.93; Si -1.07 -2.34 1.87; N 2.33 -0.93 1.98; O 1.88 2.68 0.38; Hf -2.03 0.42 2.75; Si 2.93 -0.75 -1.68; N -0.92 3.38 0.44; O -3.23 1.02 1.16"}, "highest_top": {"distance_from_the_lowest_site_Å": 3.6, "film's_bonds_changed_since_then": {"broken": {"Hf–O": 1}, "made": {"Hf–O": 2}}, "neighbours_Å": "O 1.76, O 1.84, Hf 2.56", "guest's_Bader_charge_e": 0.31, "cell's_moment_μB": 1.0, "guest's_Hirshfeld_moment_μB": 1.18, "highest_filled_level": {"over_the_film's_valence_edge_eV": 1.4, "share_on_the_guest": 0.78}, "lowest_empty_level": {"over_the_film's_valence_edge_eV": 2.95, "share_on_the_guest": 0.49}, "film's_strain_energy_eV": 1.56, "atoms_within_3.6_Å_of_the_guest_xyz": "O -0.30 0.28 1.72; O -0.51 -0.48 -1.70; Hf -0.26 2.30 1.08; Hf 0.79 -2.15 -1.16; O 1.56 -1.85 1.12; Hf 0.45 1.32 -2.33; N 2.28 -0.30 -1.46; O -2.20 2.19 0.24; O -1.90 -1.97 1.59; Hf 1.36 -0.47 2.83; N -0.11 3.00 -1.04; O -0.43 -3.31 -0.15; Hf -2.73 0.11 -2.14; Hf -1.90 -0.48 2.88; N 2.55 2.38 0.50; O -1.49 1.57 -2.83"}, "hops": [{"top_eV": 0.97, "neighbours_at_the_top_Å": "N 2.05, O 2.06, N 2.47, Hf 2.47, Hf 3.16", "next_site_eV": 0.19, "neighbours_there_Å": "N 1.96, O 1.96, N 2.10, O 2.50, Hf 2.83", "guest_moves_Å": 2.4, "film's_largest_move_Å": 0.3, "lesser_sites_passed": 1}, {"top_eV": 1.83, "neighbours_at_the_top_Å": "O 1.76, O 1.84, Hf 2.56", "next_site_eV": 1.19, "neighbours_there_Å": "O 1.94, O 2.06, O 2.08, O 2.11", "guest_moves_Å": 3.0, "film's_largest_move_Å": 0.7, "lesser_sites_passed": 3}, {"top_eV": 1.43, "neighbours_at_the_top_Å": "O 2.04, O 2.13, O 2.15, O 2.19, N 2.40, Hf 2.58, Hf 2.63", "next_site_eV": 0.7, "neighbours_there_Å": "N 1.90, O 1.92, O 2.15, Hf 2.45", "guest_moves_Å": 2.1, "film's_largest_move_Å": 0.8, "lesser_sites_passed": 1}, {"top_eV": 1.46, "neighbours_at_the_top_Å": "O 1.95, N 2.06, O 2.11, N 2.29, Hf 2.29", "next_site_eV": 0.77, "neighbours_there_Å": "O 1.97, N 2.04, O 2.11, O 2.28, Hf 2.44, Hf 2.59", "guest_moves_Å": 2.0, "film's_largest_move_Å": 0.2}, {"top_eV": 1.83, "neighbours_at_the_top_Å": "O 2.00, O 2.11, O 2.43", "next_site_eV": 0.68, "neighbours_there_Å": "N 2.02, O 2.07, N 2.18, O 2.33", "guest_moves_Å": 3.5, "film's_largest_move_Å": 0.4, "lesser_sites_passed": 2}, {"top_eV": 1.72, "neighbours_at_the_top_Å": "O 1.85, N 2.01, O 2.02, Hf 2.54", "next_site_eV": 1.46, "neighbours_there_Å": "O 1.95, O 2.02, O 2.16, O 2.23, N 2.28, N 2.33, Hf 2.50", "guest_moves_Å": 2.4, "film's_largest_move_Å": 0.9, "lesser_sites_passed": 2}], "film's_bonds_changed_at_the_end": {"broken": {"Hf–O": 2}, "made": {"Hf–O": 3}}, "lasting_change_in_the_film_eV": 0.18}}}, "doubts": ["Some of these results are doubtful; see the notes after them."], "notes_on_the_results": {"doubts": ["At the lowest site in cell 2, the program questions the state or energy in PBEsol (changed_orbitals)."]}, "run_times": ["further relaxations at one charge, in r²SCAN at the searches' cutoff, in our DFT code, 2 runs (111 atoms): 185 to 196 s each on one H100.", "a stretch of the search for hops, in r²SCAN at the searches' cutoff, in our DFT code, 3 runs (111 atoms): 1,174 to 2,972 s each on one H100.", "searches for saddles and their ends with a learned potential, and not DFT, 2 runs (111 atoms): 297 to 392 s each on one shared H100.", "saddles from proposed paths, in r²SCAN at the searches' cutoff, in our DFT code (111 atoms): 619 s on one H100.", "single points in r²SCAN, with the search for lower states, in our DFT code, 8 runs (110 to 111 atoms): 101 to 916 s each on 8 vCPUs (AMD EPYC 9755).", "single points in r²SCAN, then r²SCAN+rVV10, then PBEsol, with the search for lower states, in our DFT code, 6 runs (111 atoms): 341 to 521 s each on 8 vCPUs (AMD EPYC 9755).", "single points in HSE06, then DD-PBE0, with the search for lower states, in our DFT code, 6 runs (111 atoms): 35 to 59 s each on one H100.", "relaxations of the film with the guest taken out, in r²SCAN at the searches' cutoff, in our DFT code, 2 runs (110 atoms): 338 to 466 s each on 4 vCPUs (AMD EPYC 9755, AMD EPYC 9845)."]}